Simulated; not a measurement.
{"formula": "ScSbSe", "space_group": "P4/nmm", "property": "dilute substitutional solute", "of": {"solute": "Mg"}, "method": {"name": "r²SCAN supercell, relaxed in a fixed cell and corrected for its strain", "program": "dft", "known_error": "In pure non-magnetic metals, plain r²SCAN missed 22 measured heats of solution by 0.13 eV on average and up to 0.5, 32 changes of volume by 0.6 Å³ and up to 3.8, with transition metals' the worst, and 18 bindings with a vacancy by 0.07 eV and up to 0.2, and all three heats at saturation were 0.3 to 0.7 eV too high; no compound was checked."}, "notes": ["One atom of Mg took the place of one of Sc or Sb or Se in a supercell of 48 atoms that repeats every 10.9 Å, and the atoms were relaxed in the fixed cell. Each of three unlike sites was calculated.", "The values leave out spin–orbit coupling."], "values": {"replaces": "Sc", "heat_of_solution_from_its_element_eV": -1.1, "chemical_potential_of_the_replaced_atom_for_that_heat_from_its_element_eV": -2.24, "heat_of_solution_at_saturation_eV": 0.1, "change_of_volume_Å3_per_solute_atom": 2.1}, "structure": {"origin_choice": 2, "cell": {"a": 3.855, "c": 9.831}, "sites": [["Sc", "2c", 0.25, 0.25, 0.1325], ["Sb", "2c", 0.25, 0.25, 0.4415], ["Se", "2c", 0.25, 0.25, 0.8557]], "relaxed_in": "r²SCAN", "starting_structure": "a calculated one from the Alexandria database"}, "ground_state": {"method": "r²SCAN", "program": "dft", "energy_above_hull_meV_per_atom": 103, "magnetic_order": "none"}, "notes_on_the_results": {"notes": ["Its heat of solution on Sc is −1.10 eV, counted from hcp Mg (space group P6_3/mmc), so dissolving it gives off heat. By these energies the host lies above a mixture of other phases, and so can't grow in equilibrium. The conditions that those would set stand in for its growth, with a chemical potential, counted from the element at 0 K, of −2.24 eV for Sc. The heat would be 0.58 eV on Sb and 2.37 eV on Se. At saturation the heat on Sc is 0.10 eV, with chemical potentials, counted from the elements at 0 K, of −1.20 eV for Mg and −2.24 eV for Sc, in equilibrium with elemental Sb, solid ScSb from the Materials Project, solid Sc₂Se₃ from the Materials Project and solid MgSc₂Se₄ from the Materials Project. The higher the heat at saturation, the less dissolves. The host lies 103 meV per atom above its competing phases of other formulas, and is taken as level with them for the chemical potentials, which is a convention: setting them by the host and some of those phases could move a heat by many times that much.", "With the Mg on Sc, relaxing moves the nearest atoms: 5 Se by between 0.15 Å inwards and 0.01 Å outwards; 1 Sb by 0.06 Å outwards. The Mg ends 0.17 Å off the site, and as nearest neighbours has 5 Se at 2.74 Å and 1 Sb at 2.92 Å. By the cell's stress and the host's bulk modulus, each atom of Mg would swell the crystal by 2.1 Å³, or 9% of a mean atom's volume. This state has no moments, and no run started with one on the solute.", "On Sb the Mg would change the volume by −1.2 Å³, and has 4 Sb at 2.91 Å and 1 Sc at 3.23 Å. On Se it would change the volume by −0.5 Å³, ends 1.17 Å off the site, and has 5 Sb at 2.98 to 3.23 Å and 4 Sc at 3.11 Å.", "No site between the atoms was calculated. Each cell was relaxed again after the Mg had been pushed 0.3 Å off its place, so that no symmetry could hold it. That gained no more than 0.02 eV. A lower form may still have been missed. Zero-point motion and the entropy of vibrations are left out."]}, "run_times": {"this_property": ["Choice of a supercell: 2 s on 16 vCPUs (AMD EPYC).", "r²SCAN single point, 3 runs (6 atoms, 1,176 k-points): 16 s each on 4 vCPUs (Intel Xeon), summing to 48 s.", "r²SCAN single point, 6 runs (48 atoms): from 50 s (16 k-points, spin-polarised) to 4.6 min (147 k-points, spin-polarised) on 16 vCPUs (Intel Xeon), summing to 14 min.", "r²SCAN relaxation in a fixed cell, 11 runs (48 atoms, 16 k-points): from 12 s (4 steps) to 3.8 min (spin-polarised, 5 steps) on 16 vCPUs, summing to 15 min.", "Together these used 7.8 vCPU-hours.", "Its runs, timed or not, include those on the perfect crystal, but not any shared ones behind its elements' energies and its competing phases."]}}